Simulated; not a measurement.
{"formula": "Co2ZnGa", "space_group": "P4/mmm", "property": "altermagnetism and spin splitting", "method": {"name": "r²SCAN", "program": "dft", "known_error": "Its classing of a given order agreed with a second analysis for all 137 antiferromagnets in our tests, so it is as sure as the calculated order and structure."}, "notes": ["The remaining notes are on the crystal's structure and ground state.", "r²SCAN puts the magnetic metals Cr, Fe and Co too low in energy beside many of their compounds, so one that has been made can seem unstable, most of all where that element is among its competing phases.", "r²SCAN can give a metal moments that are too large, or that the real one lacks, and can choose the wrong order."], "caution": "The crystal's structure or ground state is in some doubt; see the notes after the results.", "values": {"is_altermagnet": false, "largest_spin_moment_within_a_sphere_μB": 1.16}, "structure": {"cell": {"a": 2.896, "c": 5.623}, "sites": [["Co", "2g", 0, 0, 0.2548], ["Zn", "1c", 0.5, 0.5, 0], ["Ga", "1d", 0.5, 0.5, 0.5]], "relaxed_in": "r²SCAN", "starting_structure": "a calculated one from the Open Quantum Materials Database"}, "ground_state": {"method": "r²SCAN", "program": "dft", "energy_above_hull_meV_per_atom": 62, "magnetic_order": "antiferromagnetic"}, "notes_on_the_results": {"notes": ["In the calculated order, spins are opposed in all of the Co–Co pairs at 2.76 Å and in all at 2.87 Å. The real crystal's pattern can be another.", "It isn't an altermagnet, since a translation takes one spin's atoms to the other's, which makes the two spins' bands the same at every k-point. None of the orders that were searched is one.", "The remaining notes are on the crystal's structure and ground state.", "Another structure of this formula, one from the Materials Project in space group I4/mmm, lies 13 meV per atom below the crystal.", "In its magnetic order, a distortion strains the crystal by up to 3.0%, which is averaged out in the structure that is given."]}}